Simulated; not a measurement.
{"formula": "HfCrAl6", "space_group": "P4/mmm", "property": "plasma frequency and Fermi velocity", "method": {"name": "r²SCAN", "program": "The DFT code and BoltzTraP2 26.3.1", "known_error": "In our tests on 28 metals, its plasma frequencies missed the measured ones by 13% in the median and were mostly too high, most of all in the magnets Fe and FeSn, at 1.7 and 2.6 times the measured."}, "notes": ["BoltzTraP2 interpolated the bands from 165 irreducible k-points. The sums over the Fermi surface are at 300 K, without spin–orbit coupling. The plasma frequency is Drude's, unscreened. All electrons are taken to have one mean free path λ, which isn't calculated. Correlations that make electrons heavier are left out.", "These are the figures of the magnetic order that is given, and can change much with that order.", "The remaining notes are on the crystal's structure and ground state.", "r²SCAN puts the magnetic metals Cr, Fe and Co too low in energy beside many of their compounds, so one that has been made can seem unstable, most of all where that element is among its competing phases.", "r²SCAN can give a metal moments that are too large, or that the real one lacks, and can choose the wrong order."], "structure": {"cell": {"a": 3.987, "c": 7.986}, "sites": [["Hf", "1a", 0, 0, 0], ["Cr", "1b", 0, 0, 0.5], ["Al", "1c", 0.5, 0.5, 0], ["Al", "1d", 0.5, 0.5, 0.5], ["Al", "4i", 0, 0.5, 0.2629]], "relaxed_in": "r²SCAN", "starting_structure": "a calculated one from the Alexandria database"}, "values": {"plasma_frequency_eV": 4.62, "rms_fermi_velocity_1e5_m_per_s": 7.02, "resistivity_times_mean_free_path_1e-16_ohm_m2": 18.4, "lowest_plasma_frequency_eV": 4.48, "highest_plasma_frequency_eV": 4.68, "resistivity_times_mean_free_path_along_best_axis_1e-16_ohm_m2": 18.2, "resistivity_times_mean_free_path_along_worst_axis_1e-16_ohm_m2": 18.7, "spin_polarisation_of_current_percent": -33}, "ground_state": {"method": "r²SCAN", "program": "dft", "energy_above_hull_meV_per_atom": 41, "magnetic_order": "ferromagnetic"}, "notes_on_the_results": {"notes": ["The plasma frequency is 4.68 eV in the ab plane and 4.48 along c, with a root mean square of 4.62.", "The resistivity times λ is 18.2 × 10⁻¹⁶ Ω m² in the ab plane and 18.7 along c, with a harmonic mean of 18.4.", "The mean plasma frequency is 2.66 eV for the majority spin and 3.77 eV for the minority spin, which add in squares. In these sums the two spins have 0.12 and 0.15 states per eV and atom, with root-mean-square velocities of 6.11 and 7.67 × 10⁵ m/s. With one relaxation time, the current's spin polarisation is 33%, in favour of the minority spin."]}, "run_times": {"this_property": ["r²SCAN single point with band energies, 3 runs (8 atoms, 648 k-points, spin-polarised): from 9 s (bands at 65 k-points) to 10 s (bands at 165 k-points) on 16 vCPUs, summing to 28 s.", "BoltzTraP2, band interpolation and Boltzmann transport, 2 runs (8 atoms, 10 bands): 24 s (165 irreducible k-points) and 25 s (65 irreducible k-points) on 4 vCPUs (AMD EPYC).", "Together these used 11 vCPU-minutes."]}}